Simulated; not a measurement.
{"step": "Al(CH3)2ClI* → Al(CH3)2Cl* + I*", "face": "D0₂₃-ZrAl₃(110)", "about": "Part of a network of reactions for the thermal atomic layer deposition of ZrAl3 on itself. The slab was cut from the crystal at rev-vdW-DF2's lattice (a = 4.007, c = 17.296 Å), and is 8.6 Å thick, with its lowest 57% of atoms held and Al outermost. In rev-vdW-DF2 it had the lowest surface energy of 26 endings of 5 low-index faces that aren't polar, each in its smallest cell, at chemical potentials midway between those of the film's equilibria with its two neighbouring solids. In rev-vdW-DF2's tests of this slab with Cl, CO and an adatom, a finer k-mesh than the energies' moved an energy of adsorption by up to 0.03 eV (1.9%), a wider cell (where the site was the same) by 0.01 eV (0.7%), and more held layers by 0.05 eV (3.6%), where the percentages are of those energies' mean size. The film is taken to be this form of the crystal, though it may grow in another, or be amorphous.", "method": "Plane-wave PAW DFT in our DFT code. rev-vdW-DF2 made the structures and vibrations, from starts that learned potentials proposed, and r²SCAN+rVV10, optB88-vdW and RPBE are single points on those structures. optB88-vdW is close kin to rev-vdW-DF2, so their agreement shows little, and RPBE has no dispersion, so it binds large fragments too weakly. A star marks what is adsorbed. Each fragment is alone in its cell on a clean face, where a film that grows is crowded and rough. Energies are electronic, with no zero-point energy unless they say so. The slab is Al66Zr18, with its lowest 48 atoms held, in a cell of 1.47 nm² by 27.5 Å, with a dipole correction. Its k-mesh is 2×2 shifted for structures and 3×3 shifted for energies, which are extrapolated from a Gaussian smearing of 0.2 eV. Each energy had a search for lower electronic states. rev-vdW-DF2's also tested for a magnet, and the other methods have spin only where it found one. Wavenumbers are with the slab held still, so by the reduced mass the stretch of a bond to one of its atoms is too low, by up to about half where that atom is much the lighter. Reactants and products are each at their lowest found, and apart, from runs that aren't among those timed here. For a metal complex that any cycle doses, a whole silane, H2, O2, O3 and N2O, that is only among the forms in which it lands from the gas. Atoms count as bonded within 1.22 times the sum of their covalent radii plus 0.1 Å, and hollows of different stacking aren't told apart.", "search": "The learned potential PET-MAD began 18 scans and 40 guesses with the bonds half made, and refined the lowest, which it also tried at 24 other places. Another learned potential climbed from 32 copies of the lowest tops. DFT tried 3 of the lowest paths, and a lower one may exist. Moves between sites and conformers are taken to be faster than the step. One calculator jumped between all these structures, which is the likely cause of any warning on its trajectory's energy.", "known_errors": ["Against 15 barriers of small molecules on Ru, Rh, Ir and NiAl, derived from measurements (three are those of functionals that match molecular beams, one of them RPBE), the mean absolute error was 0.41 eV (46% of the mean size) in rev-vdW-DF2, 0.50 (55%) in r²SCAN+rVV10, 0.35 (39%) in optB88-vdW and 0.16 (18%) in RPBE. On average rev-vdW-DF2 put the 7 from the gas 0.56 eV (77%) too low, the 5 splittings on the surface 0.29 eV (31%) too low and the 3 recombinations 0.28 eV (22%) too high. In rev-vdW-DF2, 29 differences between them of over 0.2 eV (0.87 on average) were 58% off, and 86% had the right sign. So rev-vdW-DF2 missed our pass mark (0.2 eV and 25%, with differences under 50% off and 85% right in sign). RPBE met it. Trends between faces are barely tested. No measured case had a halogen, a precursor or a large ligand, or was on Mo or a silicide.", "In all 26 whole reactions that were checked against tabulated enthalpies (of metal halides, carbonyls and RuO₄), all four methods put the way from the gaseous precursor to the film too far uphill, by a mean 1.6 to 1.9 eV a molecule (47% to 57% of the mean size). Their spread doesn't show this error, and how it's shared among the steps is unknown.", "A random 162 steps were searched again on PET-MAD alone, about three times as hard and from another seed. In rev-vdW-DF2 its top was over 0.1 eV lower (about 14% of a typical barrier) in 24, and that much higher in 11. Only 10 of the lower ones were converged saddles that lead to the products, and those were at most 0.5 eV lower.", "As a test of the program alone, VASP made r²SCAN+rVV10 single points on the same structures for 1099 steps of smaller fragments without spin. Its barriers differed from our DFT code's by a mean 0.004 eV (0.6% of their mean size), and by at most 0.03."], "outcome": "The top is a saddle that was converged on DFT's forces, with a negative curvature along its mode. DFT relaxations from its two sides gave the structures before and after it. Those could stop at 0.05 eV/Å, so either may be a shelf and no true minimum. The saddle's mode hardly changes the reacting Al–I distance, so it's mainly another motion, such as a turn, a slide or an approach to the slab.", "top_above_the_reactants_eV": {"rev-vdW-DF2": 0.37, "r²SCAN+rVV10": 0.43, "optB88-vdW": 0.41, "RPBE": 0.57, "range": "0.20 eV, 45% of their mean size (0.06 eV without RPBE)"}, "reaction_energy_eV": {"rev-vdW-DF2": -0.58, "r²SCAN+rVV10": -0.68, "optB88-vdW": -0.44, "RPBE": -0.35, "range": "0.33 eV, 64% of their mean size (0.24 eV without RPBE)", "signs": "agree"}, "rates": {"about": "By transition-state theory, at kT/h over the highest in free energy of the top and the two sides, with no tunnelling, diffusion or count of equivalent paths. Where two fragments meet, a constant is per site, and is to be multiplied by both coverages. The adsorbate's atoms vibrate harmonically on a rigid slab, with imaginary modes and those under 50 cm⁻¹ raised to that, which understates the entropy of what is loosely bound.", "°C": [200, 300, 400], "forward": {"rev-vdW-DF2_zero_point_change_to_the_top_eV": -0.01, "rev-vdW-DF2_prefactor_over_the_top_at_300_°C_per_s": "6.8e+12", "log10_rate_constant_per_s": {"rev-vdW-DF2": [9.0, 9.7, 10.2], "r²SCAN+rVV10": [8.3, 9.1, 9.7], "optB88-vdW": [8.6, 9.3, 9.9], "RPBE": [6.9, 7.9, 8.7], "range": [2.1, 1.8, 1.5], "range_without_RPBE": [0.7, 0.6, 0.5]}}, "backward": {"rev-vdW-DF2_zero_point_change_to_the_top_eV": 0.01, "rev-vdW-DF2_prefactor_over_the_top_at_300_°C_per_s": "3.2e+13", "log10_rate_constant_per_s": {"rev-vdW-DF2": [3.3, 5.1, 6.3], "r²SCAN+rVV10": [1.6, 3.7, 5.2], "optB88-vdW": [4.4, 6.0, 7.1], "RPBE": [3.6, 5.3, 6.6], "range": [2.8, 2.3, 1.9], "range_without_RPBE": [2.8, 2.3, 1.9]}}}, "in_rev-vdW-DF2": {"apart": {"Al(CH3)2ClI*": "Cl to 1 Al; I to 1 Al", "Al(CH3)2Cl*": "Al to 3 Al and 1 Zr; C to 1 Al; Cl to 1 Al", "I*": "I to 2 Al"}, "along_the_path": {"before": {"eV_against_the_top_on_the_structures_mesh": -0.31, "parting_Al1–I11_Å": 2.82, "bonded": "Cl to 1 Al; I to 2 Al"}, "top": {"eV_against_the_top_on_the_structures_mesh": 0.0, "parting_Al1–I11_Å": 3.54, "bonded": "Cl to 1 Al; I to 2 Al"}, "after": {"eV_against_the_top_on_the_structures_mesh": -0.79, "parting_Al1–I11_Å": 3.96, "bonded": "Al to 2 Al and 1 Zr; C to 1 Al; Cl to 1 Al; I to 2 Al"}}, "at_the_top": {"bonds_to_the_slab_Å": {"Cl10–Al(s)": [2.54], "I11–Al(s)": [2.79, 2.8]}, "own_bonds_Å": {"Al1–C2": 1.96, "Al1–C6": 1.95, "Al1–Cl10": 2.25}, "bader_charge_e": -0.91, "bader_charges_e": {"Al1": 2.17, "C2": -0.75, "C6": -0.74, "Cl10": -0.9, "I11": -0.72}, "work_function_eV": {"clean": 4.21, "with_it": 4.1}, "largest_move_of_a_slab_atom_Å": 0.13, "wavenumbers_cm-1": "31i 14i 31 39 47 54 59 96 101 113 148 156 171 189 350 540 587 653 681 701 706 1173 1177 1386 1390 1396 1402 2922 2932 2998 3003 3006 3022", "structure_Å": "Al1 0.00 0.00 2.78; C2 -1.43 -1.28 3.15; H3 -2.37 -0.74 3.35; H4 -1.17 -1.89 4.03; H5 -1.61 -1.98 2.32; C6 1.75 0.41 3.55; H7 1.68 1.36 4.10; H8 2.51 0.55 2.76; H9 2.09 -0.38 4.23; Cl10 -0.99 1.94 2.24; I11 1.59 -3.13 2.35; Al(s) -0.83 1.26 -0.21; Al(s) 0.26 -3.93 0.03; Al(s) 2.39 -1.77 0.03"}}, "run_times": ["a search for a fragment's poses with the learned potential PET-MAD (95 atoms): 626 s on 16 vCPUs (Intel Xeon).", "a search for a step's saddles with the learned potential PET-MAD (95 atoms): 1,217 s on 16 vCPUs (Intel Xeon).", "rev-vdW-DF2 search for a saddle and its ends in our DFT code, with the learned potential PET-MAD choosing the steps, 2 runs (95 atoms): 822 to 989 s each on 16 vCPUs (AMD EPYC, Intel Xeon).", "rev-vdW-DF2 relaxation of a slab in our DFT code (84 atoms): 34 s on 16 vCPUs (Intel Xeon).", "rev-vdW-DF2 single point on a slab in our DFT code, with a search for lower electronic states, 3 runs (84 to 95 atoms): 20 to 343 s each on 16 vCPUs (AMD EPYC, Intel Xeon).", "r²SCAN+rVV10 single point on a slab in our DFT code, with a search for lower electronic states, 2 runs (84 to 95 atoms): 112 to 195 s each on 16 vCPUs (AMD EPYC, Intel Xeon).", "optB88-vdW single point on a slab in our DFT code, with a search for lower electronic states, 2 runs (84 to 95 atoms): 71 to 191 s each on 16 vCPUs (AMD EPYC, Intel Xeon).", "RPBE single point on a slab in our DFT code, with a search for lower electronic states, 2 runs (84 to 95 atoms): 30 to 40 s each on 16 vCPUs (AMD EPYC).", "searches for saddles and their ends with a learned potential, and not DFT (95 atoms): 29 s on one shared H100.", "rev-vdW-DF2 force constants of an adsorbate by finite differences in our DFT code, 2 runs (95 atoms): 864 to 1,414 s each on 16 vCPUs (AMD EPYC, Intel Xeon)."]}